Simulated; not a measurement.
{"formula": "Ba3SrAu3", "space_group": "P2_1/m", "property": "plasma frequency and Fermi velocity", "method": {"name": "r²SCAN", "program": "The DFT code and BoltzTraP2 26.3.1", "known_error": "In our tests on 28 metals, its plasma frequencies missed the measured ones by 13% in the median and were mostly too high, most of all in the magnets Fe and FeSn, at 1.7 and 2.6 times the measured."}, "notes": ["BoltzTraP2 interpolated the bands from 736 irreducible k-points. The sums over the Fermi surface are at 300 K, without spin–orbit coupling. The plasma frequency is Drude's, unscreened. All electrons are taken to have one mean free path λ, which isn't calculated. Correlations that make electrons heavier are left out."], "values": {"plasma_frequency_eV": 2.17, "rms_fermi_velocity_1e5_m_per_s": 3.37, "resistivity_times_mean_free_path_1e-16_ohm_m2": 37.3, "lowest_plasma_frequency_eV": 1.67, "highest_plasma_frequency_eV": 2.45, "resistivity_times_mean_free_path_along_best_axis_1e-16_ohm_m2": 31.0, "resistivity_times_mean_free_path_along_worst_axis_1e-16_ohm_m2": 56.9}, "structure": {"cell": {"a": 9.273, "b": 4.671, "c": 13.129, "beta": 90.88}, "sites": [["Ba", "2e", 0.1081, 0.25, 0.1289], ["Ba", "2e", 0.6303, 0.25, 0.1294], ["Ba", "2e", 0.6294, 0.25, 0.6169], ["Sr", "2e", 0.1265, 0.25, 0.6248], ["Au", "2e", 0.1147, 0.25, 0.3796], ["Au", "2e", 0.1337, 0.25, 0.875], ["Au", "2e", 0.6292, 0.25, 0.3722]], "relaxed_in": "r²SCAN", "starting_structure": "a calculated one from the Alexandria database"}, "ground_state": {"method": "r²SCAN", "program": "dft", "energy_above_hull_meV_per_atom": 44, "magnetic_order": "none"}, "notes_on_the_results": {"notes": ["The plasma frequency is 2.45 eV along b, 2.32 at 4° from a and 1.67 at 4° from the normal to the ab plane, with a root mean square of 2.17. On their own k-mesh, these sums have 0.65 states per eV and atom at the Fermi level.", "The resistivity times λ is 31.0 × 10⁻¹⁶ Ω m² along b, 32.7 at 3° from a and 56.9 at 3° from the normal to the ab plane, with a harmonic mean of 37.3."]}, "run_times": {"this_property": ["r²SCAN single point with band energies, 7 runs (14 atoms, 84 k-points): from 19 s (bands at 42 k-points) to 2.1 min (bands at 736 k-points) on 16 vCPUs, summing to 7.8 min.", "BoltzTraP2, band interpolation and Boltzmann transport, 4 runs (14 atoms, 8 bands): from 2 s (42 irreducible k-points) to 3 s (736 irreducible k-points) on 4 vCPUs (Intel Xeon), summing to 9 s.", "Together these used 2.1 vCPU-hours."]}}